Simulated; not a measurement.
{"material": "amorphous Ga₁₁Te₈₉", "family": "selector and phase-change alloys", "design": {"base": "Te", "second": "Ga", "second_percent": 11, "third": null, "third_percent": 0, "fourth": null, "fourth_percent": 0}, "nominal_atomic_percent": {"Ga": 11.0, "Te": 89.0}, "method": "One cell of this glass. A learned potential (a NEP) made a melt of about 100 atoms at 1400 K. The DFT code then cooled it on r²SCAN+rVV10's own forces, from 1200 to 300 K at 14 K/ps under 0.3 GPa, at Γ, with large-core PAW datasets, a cutoff of 300 eV, a smearing of 0.15 eV, steps of 12 fs and a loose convergence of the electrons. It then relaxed the atoms and the volume at 0 K, with its usual datasets. One cell's values scatter about the glass's. The load was chosen to bring six trial glasses near their measured densities when a learned potential cooled them. So fast a quench leaves more disorder than a real glass has, and the composition may really crystallise or unmix. The DFT code calculated the cells in r²SCAN+rVV10 at Γ, without spin. A cell counts as relaxed if no force is over 0.15 eV/Å. A learned potential proposes how the ions follow a strain or a field, and directions in which it slides are pinned. That can leave one cell's modulus a fifth too high. The moduli are Voigt's averages, an upper bound. Neighbours are counted within 0.4 Å of the sum of their covalent radii but not across four-membered rings, and their means are over the atoms. The mean bond length averages each kind of bond's median. The formation energy is from the elements' crystals, in the same build and at the same cutoff but on their own k-meshes, with no correction. The electrons' responses are plain r²SCAN's. ε∞ and the Born charges are by perturbation theory, on a shifted 2×2×2 mesh. The spectrum is the DFT code's, of independent electrons on a 2×2×2 mesh, with the empty bands raised by HSE06's shift. Tauc's line is fitted where α is 100,000 to 400,000 per cm. The index is at 1550 nm, from that spectrum alone. The index leaves out the defects' absorption, below the Tauc gap or under 0.25 eV in r²SCAN. From that cut up to the foot of the range of Tauc's fit, or to 0.2 eV above the cut if that is higher, ε₂ is capped by a curve of Tauc's form, (1 − cut/E)², which is scaled to meet the spectrum there, so that ε₂ falls to zero with no step. That shape is a choice. The cut, and the share of ε₂ that the cap keeps, are the whole glass's. A nearly gapless cell's index can be a fifth from the others'. In plain r²SCAN this cell's gap is 0.40 eV at Γ, but 0.10 eV on the spectrum's mesh, so a gap at Γ overstates its band gap.", "check_against_measurements": "None of these values has been checked against measurements.", "atoms_in_the_cell": {"Ga": 10, "Te": 88}, "density_g_per_cm3": 5.549, "youngs_modulus_gpa": null, "mean_coordination": 2.633, "mean_bond_length_angstrom": 2.81, "formation_energy_ev_per_atom": 0.014, "refractive_index": 4.874, "tauc_gap_ev": 0.563, "bulk_modulus_gpa": null, "shear_modulus_gpa": null, "hse06_gap_between_levels_at_gamma_ev": 0.567, "failures": ["It gave no response to a field. Its gap in r²SCAN is under 0.25 eV, at Γ or on a 2×2×2 mesh, which is too narrow for a response to a field."], "structure_relaxed_by_dft": {"cubic_cell_side_angstrom": 15.282, "positions_angstrom": {"Ga": [[7.397, 13.673, 2.277], [4.156, 5.133, 10.962], [0.358, 7.22, 0.754], [2.023, 6.068, 3.887], [7.17, 2.131, 2.359], [4.149, 14.229, 3.29], [10.107, 7.424, 9.129], [13.498, 7.74, 4.247], [3.796, 8.799, 0.216], [3.918, 1.6, 11.359]], "Te": [[15.279, 0.736, 8.68], [2.291, 1.113, 7.123], [4.832, 12.414, 12.192], [4.19, 10.347, 7.791], [4.724, 2.899, 2.0], [10.195, 3.525, 4.065], [12.228, 6.701, 7.762], [12.657, 12.066, 4.883], [5.036, 6.863, 1.506], [6.929, 14.959, 9.591], [13.303, 11.808, 12.257], [7.462, 4.809, 7.288], [0.626, 4.971, 9.278], [2.73, 1.119, 2.966], [2.255, 8.727, 4.209], [0.53, 11.852, 9.135], [4.593, 3.141, 9.418], [1.456, 1.63, 12.289], [9.341, 10.98, 14.009], [12.949, 0.77, 3.286], [15.103, 5.926, 5.373], [13.94, 3.551, 0.754], [0.531, 10.225, 11.366], [13.047, 12.654, 9.0], [11.449, 6.85, 2.787], [7.644, 7.054, 14.279], [2.209, 1.004, 15.047], [3.37, 6.165, 7.472], [12.567, 9.217, 6.264], [4.127, 14.45, 10.25], [9.414, 8.465, 12.585], [7.957, 0.436, 11.974], [8.095, 1.702, 4.777], [8.293, 0.432, 0.743], [14.204, 13.793, 6.477], [7.287, 8.516, 1.673], [10.168, 13.601, 8.307], [13.298, 6.186, 0.036], [10.075, 1.174, 8.74], [6.604, 11.575, 7.885], [13.886, 8.346, 9.576], [10.437, 9.981, 9.671], [4.455, 4.622, 13.535], [13.304, 7.069, 11.915], [9.628, 6.674, 4.981], [1.056, 14.279, 10.799], [10.157, 13.221, 5.485], [1.829, 5.197, 1.488], [13.724, 11.25, 14.953], [10.942, 13.515, 12.734], [6.41, 14.315, 4.63], [10.408, 9.995, 2.732], [0.673, 14.03, 15.169], [12.326, 2.265, 9.847], [7.706, 10.241, 10.166], [6.559, 10.03, 4.081], [15.053, 9.101, 2.595], [9.02, 9.477, 5.412], [13.639, 2.846, 6.844], [6.416, 14.11, 13.808], [11.385, 2.53, 12.844], [12.929, 0.266, 12.58], [11.626, 1.266, 5.839], [3.708, 10.529, 2.282], [2.444, 12.668, 4.556], [14.116, 3.454, 3.976], [6.414, 6.588, 10.969], [0.075, 14.502, 3.815], [2.299, 6.902, 10.507], [13.497, 0.041, 0.229], [7.507, 7.462, 8.314], [3.865, 4.58, 5.158], [8.217, 4.605, 2.042], [3.244, 13.872, 6.961], [10.213, 5.645, 11.142], [11.365, 2.458, 0.449], [5.63, 9.784, 13.78], [7.912, 4.141, 10.486], [5.067, 12.935, 1.106], [11.491, 9.643, 15.244], [4.792, 8.278, 5.929], [1.669, 8.327, 14.114], [6.542, 5.692, 4.736], [14.591, 4.514, 11.595], [5.499, 2.077, 13.435], [9.449, 4.87, 14.817], [4.514, 8.985, 11.356], [9.848, 12.733, 2.21]]}}, "notes_on_the_results": {"why_null": "Values of youngs_modulus_gpa, bulk_modulus_gpa and shear_modulus_gpa that aren't known to be sound are left out."}, "run_times": ["melt and quench on a learned NEP in LAMMPS, and an anneal on PET-MAD-S 1.6, of which only 4 hot melts are used here, 6 runs (97 to 104 atoms): 661 to 876 s each on 4 vCPUs (AMD EPYC).", "r²SCAN+rVV10 dynamics in the DFT code, for one of a quench's four stages, 16 runs (97 to 104 atoms): 155 to 258 s each on one H100.", "r²SCAN+rVV10 relaxation, 4 runs (97 to 104 atoms): 103 to 271 s each on 8 vCPUs (AMD EPYC).", "r²SCAN optical spectrum and HSE06 levels in the DFT code, 4 runs (97 to 104 atoms): 267 to 502 s each on 16 vCPUs (Intel Xeon).", "r²SCAN+rVV10 elastic constants in the DFT code, with the ions' moves proposed by the learned potential PET-MAD-S 1.6, 4 runs (97 to 104 atoms): 179 to 303 s each on 16 vCPUs (AMD EPYC, Intel Xeon).", "r²SCAN response to a field in the DFT code, 2 runs (103 to 104 atoms): 25 to 42 s each on one H100.", "r²SCAN+rVV10 force constants in the DFT code, along moves proposed by the learned potential PET-MAD-S 1.6, 2 runs (103 to 104 atoms): 108 to 155 s each on 16 vCPUs (AMD EPYC)."]}